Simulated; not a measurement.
{"material": "amorphous In₀.₇Hf₀.₃O₁.₆₅ on 4H-SiC", "family": "amorphous insulators on GaN and silicon carbide", "design": {"channel": "4H-SiC", "host": "In", "guest": "Hf", "share": 0.3, "nitrogen": 0}, "what": "one periodic stack of amorphous In₀.₇Hf₀.₃O₁.₆₅ and 4H-SiC(0001), with two interfaces", "formula": "Hf12In28C120H24O78Si120", "method": "Quenched from the melt with the learned potential PET-MAD, and partly relaxed in r²SCAN with the channel's inner planes held. The barriers use this stack's line-up, HSE06 edges for the channel, and dielectric-dependent PBE0 edges for the vibrating glass. The channel is two mirrored halves, whose backs are capped with hydrogen and face each other across a gap.", "check_against_measurements": {"summary": "Barriers for holes were compared with 18 photoemission values from three groups, mostly of simple oxides on GaN. A change of insulator within one group's values was 0.63 eV off, against 1.03 eV for predicting no change, but among the metal oxides alone it was hardly better than predicting no change. Barriers for electrons failed the same check (1.6 eV off, no better than no change), and oxynitrides, the interface's own dipole and the other properties are unchecked.", "properties": {"barrier for holes": {"bar": "missed, with an error in a change of 0.63 eV, where 0.5 was allowed and predicting no change gives 1.03", "least_change_taken_as_resolved": "0.65 eV"}}, "failed": {"barrier for electrons": "an error in a change of 1.63 eV, against a bar of 0.50 and 1.60 for predicting no change"}}, "known_limit": "Against 12 measured cases on GaN and SiC, ten of this method's conduction edges were within about 0.8 eV, as often high as low. MgO's was about 3 eV too low, and that of an oxide of Al and Ti 1.5 eV too high. So a change in the barrier for electrons between insulators was no better than predicting none.", "caveats": ["By our own rule, a cell is partly crystallised if its cations' strongest Bragg peak is over half a perfect crystal's. Glassy ones have 0.15 to 0.4 of it, and some lie between.", "The hybrid's gaps of these glasses can miss those of real films by about 2 eV either way. Silica's is 9.9 eV against a measured 8.9 (Afanas'ev and Stesmans, 2000), and MgO's barriers on GaN are 2.3 eV for holes and 0.1 for electrons, against a measured 1.2 and 2.8 (Supardan and colleagues, 2019)."], "quench_ps": 13.8, "partly_crystallised": false, "strongest_bragg_peak_of_the_cations": 0.293, "barriers_ev": {"electrons": -1.746, "holes": 2.213}, "r2scan_gap_at_one_k_point_ev": 0.721, "largest_force_left_ev_angstrom": 0.079, "structure_from_learned_potential": {"lattice_angstrom": [[9.228, 5.328, 0.0], [-9.228, 5.328, 0.0], [0.0, 0.0, 46.404]], "sites_fractional": [["Si", 0.9971, 0.5022, 0.5909], ["Si", 0.1687, 0.8391, 0.5909], ["Si", 0.002, 0.0072, 0.5916], ["Si", 0.1643, 0.3367, 0.5915], ["Si", 0.3327, 0.6685, 0.5923], ["Si", 0.3332, 0.1735, 0.5901], ["Si", 0.4975, 0.5034, 0.5899], ["Si", 0.6652, 0.8392, 0.5903], ["Si", 0.4982, 0.004, 0.587], ["Si", 0.6658, 0.3407, 0.5903], ["Si", 0.8329, 0.6725, 0.5906], ["Si", 0.8298, 0.1708, 0.5917], ["C", 0.166, 0.6697, 0.5781], ["C", 0.3309, 0.0047, 0.5763], ["C", 0.1663, 0.1713, 0.577], ["C", 0.3311, 0.5029, 0.5772], ["C", 0.4979, 0.8345, 0.5765], ["C", 0.4996, 0.3377, 0.5764], ["C", 0.6662, 0.672, 0.5772], ["C", 0.8335, 0.0053, 0.5777], ["C", 0.6669, 0.1732, 0.5765], ["C", 0.8331, 0.5058, 0.5768], ["C", 0.0008, 0.8382, 0.5777], ["C", 0.9969, 0.3357, 0.5777], ["Si", 0.1666, 0.667, 0.5369], ["Si", 0.3322, 0.0007, 0.5359], ["Si", 0.1665, 0.1675, 0.5366], ["Si", 0.3326, 0.5004, 0.5367], ["Si", 0.4994, 0.8325, 0.5361], ["Si", 0.4999, 0.3339, 0.5362], ["Si", 0.6667, 0.6676, 0.5364], ["Si", 0.8336, 0.0013, 0.5368], ["Si", 0.6675, 0.1684, 0.5361], ["Si", 0.8334, 0.5011, 0.5364], ["Si", 0.0001, 0.8341, 0.5367], ["Si", 0.9993, 0.3334, 0.5368], ["C", 0.1667, 0.5, 0.5229], ["C", 0.3333, 0.8333, 0.5229], ["C", 0.1667, 1.0, 0.5229], ["C", 0.3333, 0.3333, 0.5229], ["C", 0.5, 0.6667, 0.5229], ["C", 0.5, 0.1667, 0.5229], ["C", 0.6667, 0.5, 0.5229], ["C", 0.8333, 0.8333, 0.5229], ["C", 0.6667, 1.0, 0.5229], ["C", 0.8333, 0.3333, 0.5229], ["C", 0.0, 0.6667, 0.5229], ["C", 0.0, 0.1667, 0.5229], ["Si", 0.1667, 0.5, 0.482], ["Si", 0.3333, 0.8333, 0.482], ["Si", 0.1667, 1.0, 0.482], ["Si", 0.3333, 0.3333, 0.482], ["Si", 0.5, 0.6667, 0.482], ["Si", 0.5, 0.1667, 0.482], ["Si", 0.6667, 0.5, 0.482], ["Si", 0.8333, 0.8333, 0.482], ["Si", 0.6667, 1.0, 0.482], ["Si", 0.8333, 0.3333, 0.482], ["Si", 0.0, 0.6667, 0.482], ["Si", 0.0, 0.1667, 0.482], ["C", 0.1667, 0.6667, 0.4684], ["C", 0.3333, 0.0, 0.4684], ["C", 0.1667, 0.1667, 0.4684], ["C", 0.3333, 0.5, 0.4684], ["C", 0.5, 0.8333, 0.4684], ["C", 0.5, 0.3333, 0.4684], ["C", 0.6667, 0.6667, 0.4684], ["C", 0.8333, 0.0, 0.4684], ["C", 0.6667, 0.1667, 0.4684], ["C", 0.8333, 0.5, 0.4684], ["C", 0.0, 0.8333, 0.4684], ["C", 0.0, 0.3333, 0.4684], ["Si", 0.1667, 0.6667, 0.4278], ["Si", 0.3333, 0.0, 0.4278], ["Si", 0.1667, 0.1667, 0.4278], ["Si", 0.3333, 0.5, 0.4278], ["Si", 0.5, 0.8333, 0.4278], ["Si", 0.5, 0.3333, 0.4278], ["Si", 0.6667, 0.6667, 0.4278], ["Si", 0.8333, 0.0, 0.4278], ["Si", 0.6667, 0.1667, 0.4278], ["Si", 0.8333, 0.5, 0.4278], ["Si", 0.0, 0.8333, 0.4278], ["Si", 0.0, 0.3333, 0.4278], ["C", 1.0, 0.5, 0.4143], ["C", 0.1667, 0.8333, 0.4143], ["C", 0.0, 0.0, 0.4143], ["C", 0.1667, 0.3333, 0.4143], ["C", 0.3333, 0.6667, 0.4143], ["C", 0.3333, 0.1667, 0.4143], ["C", 0.5, 0.5, 0.4143], ["C", 0.6667, 0.8333, 0.4143], ["C", 0.5, 1.0, 0.4143], ["C", 0.6667, 0.3333, 0.4143], ["C", 0.8333, 0.6667, 0.4143], ["C", 0.8333, 0.1667, 0.4143], ["Si", 1.0, 0.5, 0.3735], ["Si", 0.1667, 0.8333, 0.3735], ["Si", 0.0, 0.0, 0.3735], ["Si", 0.1667, 0.3333, 0.3735], ["Si", 0.3333, 0.6667, 0.3735], ["Si", 0.3333, 0.1667, 0.3735], ["Si", 0.5, 0.5, 0.3735], ["Si", 0.6667, 0.8333, 0.3735], ["Si", 0.5, 1.0, 0.3735], ["Si", 0.6667, 0.3333, 0.3735], ["Si", 0.8333, 0.6667, 0.3735], ["Si", 0.8333, 0.1667, 0.3735], ["C", 0.1667, 0.6667, 0.3599], ["C", 0.3333, 0.0, 0.3599], ["C", 0.1667, 0.1667, 0.3599], ["C", 0.3333, 0.5, 0.3599], ["C", 0.5, 0.8333, 0.3599], ["C", 0.5, 0.3333, 0.3599], ["C", 0.6667, 0.6667, 0.3599], ["C", 0.8333, 0.0, 0.3599], ["C", 0.6667, 0.1667, 0.3599], ["C", 0.8333, 0.5, 0.3599], ["C", 0.0, 0.8333, 0.3599], ["C", 0.0, 0.3333, 0.3599], ["H", 0.1667, 0.6667, 0.3369], ["H", 0.3333, 0.0, 0.3369], ["H", 0.1667, 0.1667, 0.3369], ["H", 0.3333, 0.5, 0.3369], ["H", 0.5, 0.8333, 0.3369], ["H", 0.5, 0.3333, 0.3369], ["H", 0.6667, 0.6667, 0.3369], ["H", 0.8333, 0.0, 0.3369], ["H", 0.6667, 0.1667, 0.3369], ["H", 0.8333, 0.5, 0.3369], ["H", 0.0, 0.8333, 0.3369], ["H", 0.0, 0.3333, 0.3369], ["Si", 0.005, 0.5038, 0.0003], ["Si", 0.1649, 0.8323, 0.0002], ["Si", 0.003, 0.0013, 0.9989], ["Si", 0.1683, 0.3353, 0.9993], ["Si", 0.3363, 0.6692, 0.9995], ["Si", 0.3336, 0.165, 0.9993], ["Si", 0.501, 0.5011, 0.9995], ["Si", 0.6687, 0.8362, 0.9999], ["Si", 0.4966, 0.9988, 0.999], ["Si", 0.668, 0.3341, 0.0006], ["Si", 0.8339, 0.6669, 0.999], ["Si", 0.8364, 0.1673, 0.0], ["C", 0.1702, 0.6688, 0.0136], ["C", 0.3331, 0.0, 0.0136], ["C", 0.1693, 0.1684, 0.0129], ["C", 0.3354, 0.5019, 0.0133], ["C", 0.5018, 0.8358, 0.0132], ["C", 0.5001, 0.3336, 0.0129], ["C", 0.6665, 0.6679, 0.013], ["C", 0.8354, 0.001, 0.0133], ["C", 0.6663, 0.1652, 0.0127], ["C", 0.8349, 0.5004, 0.0136], ["C", 0.9997, 0.8335, 0.0134], ["C", 0.0012, 0.3341, 0.0136], ["Si", 0.1674, 0.667, 0.0541], ["Si", 0.3333, 0.0001, 0.0541], ["Si", 0.1672, 0.1669, 0.0537], ["Si", 0.3337, 0.5004, 0.0539], ["Si", 0.5002, 0.8338, 0.054], ["Si", 0.4997, 0.3334, 0.054], ["Si", 0.6666, 0.6669, 0.0538], ["Si", 0.8338, 0.0001, 0.054], ["Si", 0.6665, 0.1661, 0.0539], ["Si", 0.8337, 0.5002, 0.054], ["Si", 0.9998, 0.8333, 0.0539], ["Si", 0.0002, 0.3333, 0.0541], ["C", 0.1667, 0.5, 0.0677], ["C", 0.3333, 0.8333, 0.0677], ["C", 0.1667, 1.0, 0.0677], ["C", 0.3333, 0.3333, 0.0677], ["C", 0.5, 0.6667, 0.0677], ["C", 0.5, 0.1667, 0.0677], ["C", 0.6667, 0.5, 0.0677], ["C", 0.8333, 0.8333, 0.0677], ["C", 0.6667, 1.0, 0.0677], ["C", 0.8333, 0.3333, 0.0677], ["C", 0.0, 0.6667, 0.0677], ["C", 0.0, 0.1667, 0.0677], ["Si", 0.1667, 0.5, 0.1085], ["Si", 0.3333, 0.8333, 0.1085], ["Si", 0.1667, 1.0, 0.1085], ["Si", 0.3333, 0.3333, 0.1085], ["Si", 0.5, 0.6667, 0.1085], ["Si", 0.5, 0.1667, 0.1085], ["Si", 0.6667, 0.5, 0.1085], ["Si", 0.8333, 0.8333, 0.1085], ["Si", 0.6667, 1.0, 0.1085], ["Si", 0.8333, 0.3333, 0.1085], ["Si", 0.0, 0.6667, 0.1085], ["Si", 0.0, 0.1667, 0.1085], ["C", 0.1667, 0.6667, 0.1221], ["C", 0.3333, 0.0, 0.1221], ["C", 0.1667, 0.1667, 0.1221], ["C", 0.3333, 0.5, 0.1221], ["C", 0.5, 0.8333, 0.1221], ["C", 0.5, 0.3333, 0.1221], ["C", 0.6667, 0.6667, 0.1221], ["C", 0.8333, 0.0, 0.1221], ["C", 0.6667, 0.1667, 0.1221], ["C", 0.8333, 0.5, 0.1221], ["C", 0.0, 0.8333, 0.1221], ["C", 0.0, 0.3333, 0.1221], ["Si", 0.1667, 0.6667, 0.1628], ["Si", 0.3333, 0.0, 0.1628], ["Si", 0.1667, 0.1667, 0.1628], ["Si", 0.3333, 0.5, 0.1628], ["Si", 0.5, 0.8333, 0.1628], ["Si", 0.5, 0.3333, 0.1628], ["Si", 0.6667, 0.6667, 0.1628], ["Si", 0.8333, 0.0, 0.1628], ["Si", 0.6667, 0.1667, 0.1628], ["Si", 0.8333, 0.5, 0.1628], ["Si", 0.0, 0.8333, 0.1628], ["Si", 0.0, 0.3333, 0.1628], ["C", 1.0, 0.5, 0.1762], ["C", 0.1667, 0.8333, 0.1762], ["C", 0.0, 0.0, 0.1762], ["C", 0.1667, 0.3333, 0.1762], ["C", 0.3333, 0.6667, 0.1762], ["C", 0.3333, 0.1667, 0.1762], ["C", 0.5, 0.5, 0.1762], ["C", 0.6667, 0.8333, 0.1762], ["C", 0.5, 1.0, 0.1762], ["C", 0.6667, 0.3333, 0.1762], ["C", 0.8333, 0.6667, 0.1762], ["C", 0.8333, 0.1667, 0.1762], ["Si", 1.0, 0.5, 0.217], ["Si", 0.1667, 0.8333, 0.217], ["Si", 0.0, 0.0, 0.217], ["Si", 0.1667, 0.3333, 0.217], ["Si", 0.3333, 0.6667, 0.217], ["Si", 0.3333, 0.1667, 0.217], ["Si", 0.5, 0.5, 0.217], ["Si", 0.6667, 0.8333, 0.217], ["Si", 0.5, 1.0, 0.217], ["Si", 0.6667, 0.3333, 0.217], ["Si", 0.8333, 0.6667, 0.217], ["Si", 0.8333, 0.1667, 0.217], ["C", 0.1667, 0.6667, 0.2306], ["C", 0.3333, 0.0, 0.2306], ["C", 0.1667, 0.1667, 0.2306], ["C", 0.3333, 0.5, 0.2306], ["C", 0.5, 0.8333, 0.2306], ["C", 0.5, 0.3333, 0.2306], ["C", 0.6667, 0.6667, 0.2306], ["C", 0.8333, 0.0, 0.2306], ["C", 0.6667, 0.1667, 0.2306], ["C", 0.8333, 0.5, 0.2306], ["C", 0.0, 0.8333, 0.2306], ["C", 0.0, 0.3333, 0.2306], ["H", 0.1667, 0.6667, 0.2537], ["H", 0.3333, 0.0, 0.2537], ["H", 0.1667, 0.1667, 0.2537], ["H", 0.3333, 0.5, 0.2537], ["H", 0.5, 0.8333, 0.2537], ["H", 0.5, 0.3333, 0.2537], ["H", 0.6667, 0.6667, 0.2537], ["H", 0.8333, 0.0, 0.2537], ["H", 0.6667, 0.1667, 0.2537], ["H", 0.8333, 0.5, 0.2537], ["H", 0.0, 0.8333, 0.2537], ["H", 0.0, 0.3333, 0.2537], ["In", 0.5138, 0.3286, 0.9362], ["In", 0.0815, 0.8083, 0.7622], ["O", 0.1514, 0.9861, 0.9075], ["In", 0.8684, 0.1141, 0.7163], ["O", 0.2858, 0.1122, 0.6804], ["O", 0.2066, 0.661, 0.8378], ["O", 0.1351, 0.608, 0.6797], ["O", 0.6085, 0.3223, 0.8552], ["In", 0.8464, 0.8716, 0.6534], ["In", 0.8398, 0.1783, 0.8789], ["O", 0.4188, 0.6777, 0.7142], ["O", 0.6126, 0.5527, 0.8049], ["O", 0.6664, 0.0679, 0.8516], ["O", 0.5038, 0.5018, 0.6247], ["O", 0.1532, 0.9027, 0.803], ["O", 0.6674, 0.8549, 0.6259], ["Hf", 0.3084, 0.5013, 0.936], ["O", 0.8084, 0.1667, 0.6274], ["O", 0.1921, 0.029, 0.7468], ["O", 0.9978, 0.6445, 0.8926], ["Hf", 0.1958, 0.1836, 0.895], ["O", 0.6204, 0.3289, 0.7507], ["O", 0.0449, 0.1327, 0.7988], ["In", 0.9628, 0.8162, 0.885], ["In", 0.6868, 0.6637, 0.9351], ["O", 0.7581, 0.9024, 0.8015], ["O", 0.8137, 0.6382, 0.8548], ["O", 0.0012, 0.1627, 0.8998], ["O", 0.8246, 0.8399, 0.9108], ["O", 0.3465, 0.8457, 0.9114], ["In", 0.4754, 0.3786, 0.8335], ["O", 0.4906, 0.0544, 0.796], ["In", 0.7298, 0.5183, 0.7735], ["O", 0.3365, 0.1778, 0.6255], ["In", 0.6042, 0.245, 0.709], ["Hf", 0.6267, 0.9902, 0.6533], ["O", 0.909, 0.4785, 0.7823], ["O", 0.0066, 0.8402, 0.6795], ["O", 0.1944, 0.464, 0.7965], ["O", 0.9869, 0.4994, 0.6263], ["O", 0.61, 0.1631, 0.6681], ["Hf", 0.3246, 0.6474, 0.6706], ["O", 0.0073, 0.2805, 0.7453], ["O", 0.2689, 0.7924, 0.7665], ["O", 0.9067, 0.911, 0.7255], ["O", 0.6766, 0.9697, 0.7447], ["In", 0.1777, 0.2929, 0.7714], ["O", 0.8407, 0.1703, 0.9642], ["Hf", 0.6404, 0.501, 0.6533], ["O", 0.3433, 0.1559, 0.9636], ["In", 0.1976, 0.6708, 0.8843], ["O", 0.3288, 0.9588, 0.85], ["O", 0.1563, 0.3362, 0.626], ["O", 0.8305, 0.6772, 0.6265], ["O", 0.3427, 0.2343, 0.799], ["In", 0.8548, 0.3551, 0.9442], ["O", 0.351, 0.6752, 0.9641], ["O", 0.4646, 0.7981, 0.8058], ["In", 0.5086, 0.109, 0.8706], ["In", 0.7554, 0.8366, 0.7593], ["In", 0.371, 0.5968, 0.8222], ["O", 0.8269, 0.6607, 0.9646], ["O", 0.4955, 0.0029, 0.6216], ["In", 0.8302, 0.6829, 0.7073], ["O", 0.3358, 0.667, 0.6272], ["O", 0.3404, 0.4642, 0.6775], ["O", 0.774, 0.9917, 0.6789], ["O", 0.0096, 0.0099, 0.9643], ["O", 0.2615, 0.2058, 0.8553], ["O", 0.008, 0.0143, 0.6267], ["O", 0.9621, 0.6367, 0.7325], ["O", 0.4444, 0.1458, 0.9099], ["O", 0.0696, 0.1639, 0.6922], ["O", 0.5001, 0.6716, 0.9192], ["In", 0.4466, 0.8617, 0.7377], ["O", 0.4326, 0.5215, 0.8541], ["Hf", 0.1146, 0.0195, 0.7072], ["O", 0.1764, 0.3496, 0.9646], ["O", 0.7875, 0.3077, 0.9038], ["Hf", 0.7924, 0.4696, 0.8776], ["Hf", 0.3158, 0.8643, 0.8126], ["O", 0.0171, 0.5129, 0.9654], ["In", 0.4152, 0.1531, 0.7652], ["O", 0.4789, 0.985, 0.9631], ["Hf", 0.4619, 0.5075, 0.7147], ["In", 0.0243, 0.47, 0.8173], ["In", 0.6494, 0.0075, 0.8088], ["Hf", 0.5212, 0.8571, 0.9339], ["O", 0.4511, 0.0541, 0.7281], ["O", 0.6885, 0.0098, 0.9127], ["O", 0.8313, 0.2961, 0.7041], ["In", 0.3604, 0.0231, 0.6515], ["O", 0.3389, 0.3604, 0.7413], ["O", 0.6584, 0.6249, 0.738], ["O", 0.8295, 0.5247, 0.6735], ["O", 0.3429, 0.3473, 0.9163], ["O", 0.6675, 0.3292, 0.965], ["In", 0.8703, 0.0208, 0.9362], ["Hf", 0.1464, 0.0671, 0.8227], ["In", 0.0283, 0.6813, 0.6536], ["O", 0.8748, 0.7459, 0.7804], ["O", 0.4318, 0.8722, 0.6726], ["In", 0.956, 0.4397, 0.7393], ["O", 0.6732, 0.3613, 0.6256], ["O", 0.977, 0.9347, 0.8479], ["In", 0.8321, 0.3385, 0.6558], ["O", 0.18, 0.8482, 0.6267], ["O", 0.1676, 0.8378, 0.9653], ["O", 0.6705, 0.8458, 0.964], ["O", 0.6796, 0.4916, 0.9108], ["O", 0.9117, 0.3816, 0.8538], ["Hf", 0.2927, 0.976, 0.9362], ["O", 0.6862, 0.6836, 0.6758], ["In", 0.2269, 0.2543, 0.657], ["O", 0.4996, 0.4966, 0.9634], ["O", 0.1854, 0.5009, 0.9055], ["O", 0.5463, 0.3953, 0.6907], ["In", 0.7946, 0.7559, 0.8233]]}, "structure_after_r2scan": {"lattice_angstrom": [[9.228, 5.328, 0.0], [-9.228, 5.328, 0.0], [0.0, 0.0, 46.404]], "sites_fractional": [["Si", 0.9972, 0.4981, 0.5906], ["Si", 0.1685, 0.8354, 0.5911], ["Si", 0.0032, 0.0047, 0.5917], ["Si", 0.1644, 0.3344, 0.5916], ["Si", 0.3333, 0.6654, 0.592], ["Si", 0.3337, 0.1711, 0.5898], ["Si", 0.4982, 0.5007, 0.5898], ["Si", 0.6658, 0.8347, 0.5899], ["Si", 0.4982, 0.9989, 0.5874], ["Si", 0.6656, 0.3365, 0.59], ["Si", 0.8328, 0.668, 0.5904], ["Si", 0.8297, 0.1663, 0.5914], ["C", 0.1662, 0.6668, 0.5783], ["C", 0.3318, 0.0019, 0.5767], ["C", 0.1666, 0.1691, 0.5772], ["C", 0.3315, 0.5001, 0.5773], ["C", 0.4986, 0.8314, 0.5764], ["C", 0.4999, 0.3351, 0.5764], ["C", 0.6666, 0.6684, 0.5771], ["C", 0.8343, 0.0018, 0.5778], ["C", 0.6659, 0.1688, 0.5768], ["C", 0.8332, 0.502, 0.5768], ["C", 0.0009, 0.8354, 0.5781], ["C", 0.9969, 0.3322, 0.5777], ["Si", 0.1666, 0.6665, 0.5369], ["Si", 0.3324, 0.0002, 0.536], ["Si", 0.1664, 0.1671, 0.5365], ["Si", 0.3327, 0.4999, 0.5366], ["Si", 0.4995, 0.8319, 0.536], ["Si", 0.4999, 0.3335, 0.5361], ["Si", 0.6667, 0.667, 0.5363], ["Si", 0.8339, 0.0007, 0.5367], ["Si", 0.6671, 0.1676, 0.5361], ["Si", 0.8333, 0.5005, 0.5363], ["Si", 0.0002, 0.8337, 0.5368], ["Si", 0.9992, 0.3327, 0.5367], ["C", 0.1667, 0.5, 0.5229], ["C", 0.3333, 0.8333, 0.5229], ["C", 0.1667, 1.0, 0.5229], ["C", 0.3333, 0.3333, 0.5229], ["C", 0.5, 0.6667, 0.5229], ["C", 0.5, 0.1667, 0.5229], ["C", 0.6667, 0.5, 0.5229], ["C", 0.8333, 0.8333, 0.5229], ["C", 0.6667, 1.0, 0.5229], ["C", 0.8333, 0.3333, 0.5229], ["C", 0.0, 0.6667, 0.5229], ["C", 0.0, 0.1667, 0.5229], ["Si", 0.1667, 0.5, 0.482], ["Si", 0.3333, 0.8333, 0.482], ["Si", 0.1667, 1.0, 0.482], ["Si", 0.3333, 0.3333, 0.482], ["Si", 0.5, 0.6667, 0.482], ["Si", 0.5, 0.1667, 0.482], ["Si", 0.6667, 0.5, 0.482], ["Si", 0.8333, 0.8333, 0.482], ["Si", 0.6667, 1.0, 0.482], ["Si", 0.8333, 0.3333, 0.482], ["Si", 0.0, 0.6667, 0.482], ["Si", 0.0, 0.1667, 0.482], ["C", 0.1667, 0.6667, 0.4684], ["C", 0.3333, 0.0, 0.4684], ["C", 0.1667, 0.1667, 0.4684], ["C", 0.3333, 0.5, 0.4684], ["C", 0.5, 0.8333, 0.4684], ["C", 0.5, 0.3333, 0.4684], ["C", 0.6667, 0.6667, 0.4684], ["C", 0.8333, 0.0, 0.4684], ["C", 0.6667, 0.1667, 0.4684], ["C", 0.8333, 0.5, 0.4684], ["C", 0.0, 0.8333, 0.4684], ["C", 0.0, 0.3333, 0.4684], ["Si", 0.1667, 0.6667, 0.4278], ["Si", 0.3333, 0.0, 0.4278], ["Si", 0.1667, 0.1667, 0.4278], ["Si", 0.3333, 0.5, 0.4278], ["Si", 0.5, 0.8333, 0.4278], ["Si", 0.5, 0.3333, 0.4278], ["Si", 0.6667, 0.6667, 0.4278], ["Si", 0.8333, 0.0, 0.4278], ["Si", 0.6667, 0.1667, 0.4278], ["Si", 0.8333, 0.5, 0.4278], ["Si", 0.0, 0.8333, 0.4278], ["Si", 0.0, 0.3333, 0.4278], ["C", 1.0, 0.5, 0.4143], ["C", 0.1667, 0.8333, 0.4143], ["C", 0.0, 0.0, 0.4143], ["C", 0.1667, 0.3333, 0.4143], ["C", 0.3333, 0.6667, 0.4143], ["C", 0.3333, 0.1667, 0.4143], ["C", 0.5, 0.5, 0.4143], ["C", 0.6667, 0.8333, 0.4143], ["C", 0.5, 1.0, 0.4143], ["C", 0.6667, 0.3333, 0.4143], ["C", 0.8333, 0.6667, 0.4143], ["C", 0.8333, 0.1667, 0.4143], ["Si", 1.0, 0.5, 0.3735], ["Si", 0.1667, 0.8333, 0.3735], ["Si", 0.0, 0.0, 0.3735], ["Si", 0.1667, 0.3333, 0.3735], ["Si", 0.3333, 0.6667, 0.3735], ["Si", 0.3333, 0.1667, 0.3735], ["Si", 0.5, 0.5, 0.3735], ["Si", 0.6667, 0.8333, 0.3735], ["Si", 0.5, 1.0, 0.3735], ["Si", 0.6667, 0.3333, 0.3735], ["Si", 0.8333, 0.6667, 0.3735], ["Si", 0.8333, 0.1667, 0.3735], ["C", 0.1667, 0.6667, 0.3599], ["C", 0.3333, 0.0, 0.3599], ["C", 0.1667, 0.1667, 0.3599], ["C", 0.3333, 0.5, 0.3599], ["C", 0.5, 0.8333, 0.3599], ["C", 0.5, 0.3333, 0.3599], ["C", 0.6667, 0.6667, 0.3599], ["C", 0.8333, 0.0, 0.3599], ["C", 0.6667, 0.1667, 0.3599], ["C", 0.8333, 0.5, 0.3599], ["C", 0.0, 0.8333, 0.3599], ["C", 0.0, 0.3333, 0.3599], ["H", 0.1667, 0.6667, 0.3369], ["H", 0.3333, 0.0, 0.3369], ["H", 0.1667, 0.1667, 0.3369], ["H", 0.3333, 0.5, 0.3369], ["H", 0.5, 0.8333, 0.3369], ["H", 0.5, 0.3333, 0.3369], ["H", 0.6667, 0.6667, 0.3369], ["H", 0.8333, 0.0, 0.3369], ["H", 0.6667, 0.1667, 0.3369], ["H", 0.8333, 0.5, 0.3369], ["H", 0.0, 0.8333, 0.3369], ["H", 0.0, 0.3333, 0.3369], ["Si", 0.004, 0.5017, 0.0006], ["Si", 0.1631, 0.8289, 0.0009], ["Si", 0.0025, 0.9991, 0.9994], ["Si", 0.1666, 0.3328, 1.0], ["Si", 0.3353, 0.6665, 0.9998], ["Si", 0.3322, 0.1619, 0.9999], ["Si", 0.4995, 0.4981, 0.9999], ["Si", 0.6678, 0.8336, 0.0003], ["Si", 0.4956, 0.9959, 0.9993], ["Si", 0.6671, 0.3317, 0.0007], ["Si", 0.8327, 0.6645, 0.9992], ["Si", 0.8357, 0.1649, 0.0002], ["C", 0.1696, 0.6665, 0.0138], ["C", 0.332, 0.9972, 0.0137], ["C", 0.1685, 0.1663, 0.0131], ["C", 0.3343, 0.4996, 0.0134], ["C", 0.5009, 0.8335, 0.0132], ["C", 0.4992, 0.331, 0.0129], ["C", 0.6655, 0.6655, 0.0131], ["C", 0.8348, 0.9987, 0.0133], ["C", 0.6654, 0.163, 0.0126], ["C", 0.834, 0.4985, 0.0136], ["C", 0.9986, 0.8312, 0.0136], ["C", 0.0, 0.332, 0.0138], ["Si", 0.1672, 0.6665, 0.0543], ["Si", 0.3331, 0.9995, 0.0542], ["Si", 0.1671, 0.1665, 0.0539], ["Si", 0.3336, 0.5001, 0.0541], ["Si", 0.5, 0.8334, 0.0541], ["Si", 0.4995, 0.3329, 0.0541], ["Si", 0.6663, 0.6665, 0.054], ["Si", 0.8337, 0.9998, 0.0541], ["Si", 0.6663, 0.1656, 0.0539], ["Si", 0.8335, 0.4998, 0.0541], ["Si", 0.9995, 0.8329, 0.054], ["Si", 0.9999, 0.3329, 0.0542], ["C", 0.1667, 0.5, 0.0677], ["C", 0.3333, 0.8333, 0.0677], ["C", 0.1667, 1.0, 0.0677], ["C", 0.3333, 0.3333, 0.0677], ["C", 0.5, 0.6667, 0.0677], ["C", 0.5, 0.1667, 0.0677], ["C", 0.6667, 0.5, 0.0677], ["C", 0.8333, 0.8333, 0.0677], ["C", 0.6667, 1.0, 0.0677], ["C", 0.8333, 0.3333, 0.0677], ["C", 0.0, 0.6667, 0.0677], ["C", 0.0, 0.1667, 0.0677], ["Si", 0.1667, 0.5, 0.1085], ["Si", 0.3333, 0.8333, 0.1085], ["Si", 0.1667, 1.0, 0.1085], ["Si", 0.3333, 0.3333, 0.1085], ["Si", 0.5, 0.6667, 0.1085], ["Si", 0.5, 0.1667, 0.1085], ["Si", 0.6667, 0.5, 0.1085], ["Si", 0.8333, 0.8333, 0.1085], ["Si", 0.6667, 1.0, 0.1085], ["Si", 0.8333, 0.3333, 0.1085], ["Si", 0.0, 0.6667, 0.1085], ["Si", 0.0, 0.1667, 0.1085], ["C", 0.1667, 0.6667, 0.1221], ["C", 0.3333, 0.0, 0.1221], ["C", 0.1667, 0.1667, 0.1221], ["C", 0.3333, 0.5, 0.1221], ["C", 0.5, 0.8333, 0.1221], ["C", 0.5, 0.3333, 0.1221], ["C", 0.6667, 0.6667, 0.1221], ["C", 0.8333, 0.0, 0.1221], ["C", 0.6667, 0.1667, 0.1221], ["C", 0.8333, 0.5, 0.1221], ["C", 0.0, 0.8333, 0.1221], ["C", 0.0, 0.3333, 0.1221], ["Si", 0.1667, 0.6667, 0.1628], ["Si", 0.3333, 0.0, 0.1628], ["Si", 0.1667, 0.1667, 0.1628], ["Si", 0.3333, 0.5, 0.1628], ["Si", 0.5, 0.8333, 0.1628], ["Si", 0.5, 0.3333, 0.1628], ["Si", 0.6667, 0.6667, 0.1628], ["Si", 0.8333, 0.0, 0.1628], ["Si", 0.6667, 0.1667, 0.1628], ["Si", 0.8333, 0.5, 0.1628], ["Si", 0.0, 0.8333, 0.1628], ["Si", 0.0, 0.3333, 0.1628], ["C", 1.0, 0.5, 0.1762], ["C", 0.1667, 0.8333, 0.1762], ["C", 0.0, 0.0, 0.1762], ["C", 0.1667, 0.3333, 0.1762], ["C", 0.3333, 0.6667, 0.1762], ["C", 0.3333, 0.1667, 0.1762], ["C", 0.5, 0.5, 0.1762], ["C", 0.6667, 0.8333, 0.1762], ["C", 0.5, 1.0, 0.1762], ["C", 0.6667, 0.3333, 0.1762], ["C", 0.8333, 0.6667, 0.1762], ["C", 0.8333, 0.1667, 0.1762], ["Si", 1.0, 0.5, 0.217], ["Si", 0.1667, 0.8333, 0.217], ["Si", 0.0, 0.0, 0.217], ["Si", 0.1667, 0.3333, 0.217], ["Si", 0.3333, 0.6667, 0.217], ["Si", 0.3333, 0.1667, 0.217], ["Si", 0.5, 0.5, 0.217], ["Si", 0.6667, 0.8333, 0.217], ["Si", 0.5, 1.0, 0.217], ["Si", 0.6667, 0.3333, 0.217], ["Si", 0.8333, 0.6667, 0.217], ["Si", 0.8333, 0.1667, 0.217], ["C", 0.1667, 0.6667, 0.2306], ["C", 0.3333, 0.0, 0.2306], ["C", 0.1667, 0.1667, 0.2306], ["C", 0.3333, 0.5, 0.2306], ["C", 0.5, 0.8333, 0.2306], ["C", 0.5, 0.3333, 0.2306], ["C", 0.6667, 0.6667, 0.2306], ["C", 0.8333, 0.0, 0.2306], ["C", 0.6667, 0.1667, 0.2306], ["C", 0.8333, 0.5, 0.2306], ["C", 0.0, 0.8333, 0.2306], ["C", 0.0, 0.3333, 0.2306], ["H", 0.1667, 0.6667, 0.2537], ["H", 0.3333, 0.0, 0.2537], ["H", 0.1667, 0.1667, 0.2537], ["H", 0.3333, 0.5, 0.2537], ["H", 0.5, 0.8333, 0.2537], ["H", 0.5, 0.3333, 0.2537], ["H", 0.6667, 0.6667, 0.2537], ["H", 0.8333, 0.0, 0.2537], ["H", 0.6667, 0.1667, 0.2537], ["H", 0.8333, 0.5, 0.2537], ["H", 0.0, 0.8333, 0.2537], ["H", 0.0, 0.3333, 0.2537], ["In", 0.5079, 0.3204, 0.9369], ["In", 0.0784, 0.7783, 0.7617], ["O", 0.1412, 0.9659, 0.9084], ["In", 0.8672, 0.0937, 0.7159], ["O", 0.2839, 0.0954, 0.6805], ["O", 0.1995, 0.6396, 0.8393], ["O", 0.1414, 0.5961, 0.6795], ["O", 0.6027, 0.2972, 0.8562], ["In", 0.8488, 0.8573, 0.6523], ["In", 0.8341, 0.1635, 0.8805], ["O", 0.4061, 0.6404, 0.7151], ["O", 0.6149, 0.5265, 0.8053], ["O", 0.6557, 0.0463, 0.8539], ["O", 0.5052, 0.499, 0.6248], ["O", 0.1355, 0.8493, 0.8037], ["O", 0.6679, 0.8439, 0.6256], ["Hf", 0.3023, 0.4923, 0.9366], ["O", 0.808, 0.1568, 0.6273], ["O", 0.1926, 0.9973, 0.7464], ["O", 0.9876, 0.628, 0.8926], ["Hf", 0.1991, 0.1677, 0.8952], ["O", 0.6275, 0.3045, 0.7508], ["O", 0.0539, 0.0884, 0.7978], ["In", 0.9505, 0.7995, 0.8861], ["In", 0.6804, 0.6544, 0.9358], ["O", 0.7558, 0.8814, 0.8006], ["O", 0.7969, 0.6202, 0.8562], ["O", 0.003, 0.1478, 0.8991], ["O", 0.817, 0.8308, 0.9116], ["O", 0.3492, 0.846, 0.91], ["In", 0.4744, 0.353, 0.8328], ["O", 0.4917, 0.02, 0.794], ["In", 0.727, 0.4975, 0.7725], ["O", 0.3369, 0.1754, 0.6254], ["In", 0.6056, 0.2281, 0.7082], ["Hf", 0.6256, 0.9719, 0.6536], ["O", 0.9123, 0.4652, 0.7824], ["O", 0.007, 0.8233, 0.6796], ["O", 0.1856, 0.4272, 0.8005], ["O", 0.9867, 0.4908, 0.6261], ["O", 0.6051, 0.1452, 0.6675], ["Hf", 0.3255, 0.6226, 0.6696], ["O", 0.9962, 0.2529, 0.7476], ["O", 0.275, 0.7699, 0.7652], ["O", 0.9067, 0.8905, 0.7255], ["O", 0.6721, 0.9422, 0.7412], ["In", 0.1695, 0.2626, 0.7728], ["O", 0.8405, 0.1663, 0.9644], ["Hf", 0.637, 0.4887, 0.6529], ["O", 0.3404, 0.1487, 0.9638], ["In", 0.1898, 0.6621, 0.8857], ["O", 0.3198, 0.9544, 0.845], ["O", 0.1562, 0.3342, 0.6263], ["O", 0.8305, 0.6684, 0.6266], ["O", 0.3494, 0.2007, 0.7996], ["In", 0.8549, 0.3526, 0.9449], ["O", 0.3506, 0.6709, 0.9642], ["O", 0.4631, 0.7684, 0.8134], ["In", 0.4913, 0.0828, 0.8714], ["In", 0.7511, 0.815, 0.7583], ["In", 0.3536, 0.5636, 0.8283], ["O", 0.8253, 0.6578, 0.9648], ["O", 0.4927, 0.9862, 0.6223], ["In", 0.8264, 0.6633, 0.7067], ["O", 0.3376, 0.6629, 0.6271], ["O", 0.3365, 0.4367, 0.6774], ["O", 0.7826, 0.983, 0.6775], ["O", 0.0114, 0.0059, 0.9647], ["O", 0.2584, 0.1817, 0.8554], ["O", 0.0128, 0.0135, 0.6273], ["O", 0.9531, 0.6089, 0.7322], ["O", 0.4236, 0.1402, 0.9084], ["O", 0.0716, 0.1486, 0.6939], ["O", 0.494, 0.6635, 0.9191], ["In", 0.4445, 0.8395, 0.732], ["O", 0.4299, 0.4859, 0.8567], ["Hf", 0.1151, 0.9999, 0.7075], ["O", 0.1724, 0.345, 0.9652], ["O", 0.7846, 0.297, 0.9048], ["Hf", 0.7811, 0.4517, 0.8782], ["Hf", 0.3158, 0.8355, 0.8104], ["O", 0.0176, 0.5114, 0.9657], ["In", 0.4193, 0.1277, 0.7647], ["O", 0.4754, 0.9786, 0.963], ["Hf", 0.4509, 0.4759, 0.7155], ["In", 0.0175, 0.449, 0.8182], ["In", 0.6454, 0.9786, 0.8122], ["Hf", 0.5191, 0.8491, 0.9344], ["O", 0.453, 0.0357, 0.7271], ["O", 0.6878, 0.0034, 0.9136], ["O", 0.8316, 0.277, 0.7036], ["In", 0.3644, 0.0235, 0.6498], ["O", 0.333, 0.3286, 0.7428], ["O", 0.651, 0.5993, 0.7376], ["O", 0.8293, 0.5105, 0.6728], ["O", 0.3339, 0.3367, 0.9173], ["O", 0.6655, 0.3253, 0.965], ["In", 0.8706, 0.0147, 0.9371], ["Hf", 0.1574, 0.03, 0.8238], ["In", 0.0325, 0.6689, 0.6534], ["O", 0.8695, 0.7234, 0.779], ["O", 0.4474, 0.8451, 0.6767], ["In", 0.9474, 0.413, 0.7396], ["O", 0.6706, 0.3509, 0.6256], ["O", 0.978, 0.9098, 0.8474], ["In", 0.8288, 0.3252, 0.6546], ["O", 0.1803, 0.8429, 0.6271], ["O", 0.1642, 0.8296, 0.9658], ["O", 0.6684, 0.8411, 0.9642], ["O", 0.6748, 0.4806, 0.9114], ["O", 0.902, 0.3603, 0.8541], ["Hf", 0.2875, 0.967, 0.9375], ["O", 0.6871, 0.6719, 0.6754], ["In", 0.2087, 0.2288, 0.6558], ["O", 0.4958, 0.4914, 0.9636], ["O", 0.1753, 0.4918, 0.9068], ["O", 0.5504, 0.3813, 0.6911], ["In", 0.7988, 0.736, 0.822]]}, "definitions": "The barrier for holes is the channel's valence edge less the insulator's, and that for electrons is the insulator's conduction edge less the channel's. By our own rule, the glass's valence edge passes over one filled level for every 20 anions, which in oxides usually puts it 0.2 to 0.7 eV under the highest, and with nitrogen can put it further. Its conduction edge passes over up to as many empty levels that are spread over fewer than ten atoms.", "run_times": ["r²SCAN and HSE06 on the channel's crystal (8 atoms): 8 s on 16 vCPUs (Intel Xeon).", "melt, quench and vibrations of the glass with PET-MAD, 6 runs (106 atoms): 1,119 to 2,034 s each on 4 vCPUs (AMD EPYC, Intel Xeon).", "r²SCAN relaxation of the glass in the DFT code, 6 runs (106 atoms): 276 to 663 s each on 16 vCPUs (AMD EPYC, Intel Xeon).", "levels of the glass in the DFT code, once with HSE06 and twice with dielectric-dependent PBE0, 6 runs (106 atoms): 383 to 657 s each on 16 vCPUs (AMD EPYC, Intel Xeon).", "melt and quench of the insulator on the channel with PET-MAD, 10 runs (286 atoms): 1,077 to 3,033 s each on 16 vCPUs (AMD EPYC).", "r²SCAN relaxation of the stack in the DFT code, 10 runs (382 atoms): 238 to 387 s each on 16 vCPUs (AMD EPYC, Intel Xeon)."]}